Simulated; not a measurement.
{"formula": "Si", "space_group": "Cmcm", "property": "band gap under pressure", "method": {"name": "r²SCAN, from cells of slightly less and more volume with the shape and atoms relaxed, at 0 K", "program": "dft", "known_error": "In our tests of r²SCAN on nine mostly stiff crystals without moments, the gap's dE/d ln V was on average 1.0 eV from the measured one and its dE/dP 7 meV per GPa, though a soft crystal's error per GPa can be many times that."}, "notes": ["The remaining notes are on the crystal's structure and ground state.", "A crystal with this formula and space group has been made, but this one began from another, predicted structure, and needn't have the same arrangement of atoms.", "The gap in r²SCAN is typically 20 to 30% too narrow, by our tests."], "caution": "Some of these results are doubtful; see the notes after them.", "values": {"gap_slope_with_pressure_meV_per_GPa": null, "gap_slope_with_log_volume_eV": null, "least_direct_gap_slope_with_log_volume_eV": 0.53, "hydrostatic_bulk_modulus_GPa": 91.3}, "measured": ["Measured: bulk modulus 91 GPa (powder, synchrotron X-ray diffraction in a diamond anvil cell)."], "structure": {"cell": {"a": 3.844, "b": 17.327, "c": 7.459}, "sites": [["Si", "4c", 0, 0.1985, 0.25], ["Si", "4c", 0, 0.7765, 0.25], ["Si", "8f", 0, 0.1312, 0.5205], ["Si", "8f", 0, 0.4428, 0.086]], "relaxed_in": "r²SCAN", "starting_structure": "a calculated one from the Open Quantum Materials Database"}, "ground_state": {"method": "r²SCAN", "program": "dft", "energy_above_hull_meV_per_atom": 48, "band_gap_eV": 1.16, "magnetic_order": "none"}, "notes_on_the_results": {"notes": ["With 2% less and more volume (steps of 0.02 in ln V), and the shape and atoms relaxed, the pressure changes by +1.90 and −1.75 GPa, which is a bulk modulus of 91.3 GPa. Each 1% of volume changes a by 0.34%, b by 0.35% and c by 0.31%.", "The r²SCAN gap changes by −31 meV when squeezed and by +19 meV when stretched. Those make no single slope, as the top of the valence bands moves to another k-point when squeezed. The squeezed side alone gives a dE/d ln V of 1.53 eV and the stretched side 0.93, and neither counts as a result.", "The least direct gap changes by −11 meV when squeezed and by +10 meV when stretched, so its dE/d ln V is 0.53 eV and its dE/dP is −5.8 meV per GPa.", "A slope of under 1 eV in the volume is within the method's error, so even its sign is unsure.", "The remaining notes are on the crystal's structure and ground state.", "Another structure of this formula, a measured one (COD 4104917) in space group Fd-3m, lies 48 meV per atom below the crystal."]}, "run_times": {"this_property": ["r²SCAN relaxation in a fixed cell, 6 runs (12 atoms, 200 k-points): from 4 s (1 step) to 12 s (4 steps) on 16 vCPUs, summing to 50 s.", "r²SCAN single point with band energies, 3 runs (12 atoms, 40 k-points, bands at 27 k-points): 8 to 13 s each on 4 vCPUs (Intel Xeon), summing to 30 s.", "Together these used 15 vCPU-minutes."]}}